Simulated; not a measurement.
{"formula": "Nb2PdCu", "space_group": "P4/mmm", "property": "orbital make-up of the electronic states", "method": {"name": "r²SCAN, with Löwdin's projections of the states", "program": "our DFT code", "known_error": "In our tests on 61 crystals, our DFT code and VASP agreed within 0.05 eV on a centre and 1 point on a share nine times in ten, but another choice of orbitals often changes a share by 10 to 60% of itself, and typically moves a centre by 0.1 eV, or by 0.3 for an early metal's d and 0.7 for a metal's p."}, "notes": ["Our DFT code projects the states on free atoms' orbitals, made orthogonal by Löwdin's method, and our own script averages over energy, so counts and shares are approximate.", "A shell's centre is the mean energy of the middle 80% of its filled states, over all its element's atoms, and its marks are the means around their 10% and 90% points. Its count includes its share of the bonds, so a formally empty shell has one too.", "Energies are from the Fermi level, and states are counted down to −12 eV, or −17 for Nb 4d. A shell may have gaps between its marks, so its centre is a mean and needn't be a level. Weight in a distant band can pull a mark far out, and the centre too.", "Densities of states are of both spins, and are converged to about 5%, except beside narrow peaks and in dips. Those at the Fermi level are averaged over about 0.1 eV, so beside a steep edge they take in its tail.", "The rest of the states lies in shells that aren't named, such as most elements' outer s, or in no orbital, as between the atoms. Most metals' empty p shells aren't projected on, so their neighbours' counts and shares take in part of that weight."], "structure": {"cell": {"a": 3.892, "c": 4.084}, "sites": [["Nb", "2e", 0, 0.5, 0.5], ["Pd", "1a", 0, 0, 0], ["Cu", "1c", 0.5, 0.5, 0]], "relaxed_in": "r²SCAN", "starting_structure": "a calculated one from the Alexandria database"}, "values": {"filled_shells": {"Nb 4d": {"electrons_per_atom": 4.3, "centre_eV": -2.27, "lower_mark_eV": -4.9, "upper_mark_eV": -0.4}, "Pd 4d": {"electrons_per_atom": 9.2, "centre_eV": -3.93, "lower_mark_eV": -5.1, "upper_mark_eV": -2.0}, "Cu 3d": {"electrons_per_atom": 9.6, "centre_eV": -3.32, "lower_mark_eV": -4.5, "upper_mark_eV": -2.2}}, "states_at_the_fermi_level_per_eV_per_atom": 0.65, "mean_states_per_eV_per_atom_in_ranges_from_the_fermi_level": {"−1.5 to 0 eV": 0.83, "−0.3 to 0 eV": 0.69, "0 to 0.3 eV": 0.67, "0 to 1.5 eV": 0.7}, "shares_at_the_fermi_level_percent": {"Nb 4d": 70, "Pd 4d": 10, "Cu 3d": 6, "the rest": 14}, "states_at_the_fermi_level_per_eV_per_atom_of_its_element": {"Nb 4d": 0.91, "Pd 4d": 0.27, "Cu 3d": 0.15}}, "ground_state": {"method": "r²SCAN", "program": "our DFT code", "energy_above_hull_meV_per_atom": 69, "magnetic_order": "none"}, "notes_on_the_results": {"notes": ["Within 1.5 eV of the Fermi level the density of states, per eV and atom and averaged over about 0.1 eV, is highest (1.15) at the lower end of that range. Within 1.5 eV of the Fermi level it is lowest (0.25) at +1.45 eV."]}, "run_times": {"this_property": ["Our DFT code, r²SCAN single point with density of states (4 atoms, 9×9×9 k-mesh, 4,624-point k-mesh for the density of states): 15 s on 4 vCPUs (AMD EPYC)."]}}